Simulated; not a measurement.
{"material": "amorphous Y₀.₈Ga₀.₂O₁.₅ on monolayer MoS₂", "family": "amorphous insulators on monolayer channels", "design": {"channel": "MoS2", "host": "Y", "guest": "Ga", "share": 0.2, "nitrogen": 0}, "what": "one periodic stack of amorphous Y₀.₈Ga₀.₂O₁.₅ and monolayer MoS₂, with two interfaces", "formula": "Ga9Mo12Y37H8O73S24", "method": "A stack is periodic, with one perfect trigonal prismatic sheet of 12 formula units between the two faces of a film of the insulator. The film was melted and quenched alone by the learned potential PET-MAD, with every mass set to 25 u, and four hydrogens on each face, which extra anions balance (two H₂O in an oxide). Restraints kept it within 21 Å, the anions apart, and each hydrogen on an anion near its face. That potential, with D3's dispersion, laid the sheet on the film and set the stack's height. Then r²SCAN+rVV10 relaxed its atoms for up to about eight steps at Γ, and r²SCAN at one other k-point lined up the sheet and the film's middle by the potentials at their atoms. The insulator's edges are medians over 6 cells of the glass alone, which PET-MAD quenched and r²SCAN relaxed. They are from PBE0 with 1/ε∞ of exact exchange, in one snapshot of PET-MAD's zero-point and 300 K vibrations. The sheet is cut from the 2H crystal, as r²SCAN+rVV10 relaxes that. Its edges are the free sheet's in HSE06, each moved as spin–orbit coupling moves r²SCAN's. The code is our DFT code, but for the crystal, the spin–orbit shifts and the glass's ε∞, which are VASP's.", "check_against_measurements": {"summary": "This method failed its check, against 20 barriers for holes by photoemission on MoS₂ and WS₂ of one or more layers. A change of insulator was 1.31 eV off (root mean square), where 0.5 was allowed and predicting no change gives 1.28. The values were 1.0 eV off, and the worst, one each of TiO₂ and ZnO, 2.5 eV. Three changes of channel on silica were 0.95 eV off, against 0.57. Six conduction edges by internal photoemission were from 0.4 eV too low to 1.4 eV too high. These figures are from before hydrogen was tethered to the anions in the melt. The channel's gap, which the barrier for electrons subtracts, is unchecked, as are the density, the permittivity and the bonds.", "properties": {}}, "caveats": ["The barriers rest on the dipoles of the film's faces, which the potential and the assumed amount of hydrogen set, and the standard errors leave that out. The potential feels no long-range field, and nothing keeps a film unpolarised. So a stack's barriers are for the film's middle, between faces whose own can differ by 2 eV. An insulator that is grown on a sheet may meet it quite differently, and its screening of the sheet's gap isn't included.", "A stack has a gap if r²SCAN gives it over 0.3 eV at its one k-point. The others are averaged in, and the mean is unsound if they are the majority.", "By our own rule, a cell is partly crystallised if its cations' strongest Bragg peak is over half a perfect crystal's. Glassy ones have 0.15 to 0.4 of it, and some lie between.", "The hybrid's gaps of these glasses can miss those of real films by about 2 eV either way. Silica's is 9.9 eV against a measured 8.9 (Afanas'ev and Stesmans, 2000).", "The quick quench leaves defects in some films, such as molecules of water, or silicon with under four anions."], "this_stack": {"electron_barrier_ev": 3.352, "hole_barrier_ev": 0.094, "r2scan_gap_at_one_k_point_ev": 1.155}, "mean_of_all_stacks": {"electron_barrier_ev": 3.084, "hole_barrier_ev": 0.362, "percent_with_a_gap": 100.0}, "partly_crystallised": false, "strongest_bragg_peak_of_the_cations": 0.252, "closest_pair_across_without_hydrogen": {"atoms": "S–O", "angstrom": 2.77}, "hydrogens_on_no_anion": 0, "oxygens_with_two_or_more_hydrogens": 0, "quench_ps": 14.7, "structure_from_learned_potential": {"lattice_angstrom": [[11.0, 0.0, 0.0], [-5.5, 9.526, 0.0], [0.0, 0.0, 24.757]], "sites_fractional": [["Mo", 0.1819, 0.6638, 0.0672], ["S", 0.8497, 0.3314, 0.0036], ["S", 0.8467, 0.3293, 0.1293], ["Mo", 0.3499, 0.9981, 0.0675], ["S", 0.0168, 0.6645, 0.0042], ["S", 0.0162, 0.6644, 0.1305], ["Mo", 0.1828, 0.1633, 0.068], ["S", 0.8503, 0.8302, 0.0039], ["S", 0.8497, 0.8315, 0.1301], ["Mo", 0.35, 0.4964, 0.0685], ["S", 0.0176, 0.1641, 0.0043], ["S", 0.0145, 0.1627, 0.13], ["Mo", 0.5162, 0.8312, 0.0666], ["S", 0.1844, 0.4963, 0.0054], ["S", 0.1803, 0.4966, 0.1295], ["Mo", 0.5163, 0.3294, 0.0681], ["S", 0.1831, 0.9976, 0.0049], ["S", 0.1825, 0.9973, 0.1303], ["Mo", 0.6846, 0.665, 0.0672], ["S", 0.3501, 0.3301, 0.0065], ["S", 0.3495, 0.3296, 0.1312], ["Mo", 0.8492, 0.9965, 0.0667], ["S", 0.5154, 0.6628, 0.0047], ["S", 0.5189, 0.6668, 0.1295], ["Mo", 0.6814, 0.1643, 0.0662], ["S", 0.3485, 0.8302, 0.0044], ["S", 0.35, 0.8304, 0.13], ["Mo", 0.8504, 0.4978, 0.0672], ["S", 0.5147, 0.1637, 0.0041], ["S", 0.517, 0.1638, 0.1303], ["Mo", 0.016, 0.8303, 0.0674], ["S", 0.6824, 0.4964, 0.0056], ["S", 0.6846, 0.4984, 0.1294], ["Mo", 0.0145, 0.3291, 0.067], ["S", 0.682, 0.997, 0.0035], ["S", 0.6825, 0.9991, 0.1288], ["O", 0.6045, 0.6837, 0.4607], ["Y", 0.8461, 0.7412, 0.8105], ["Ga", 0.669, 0.5745, 0.4291], ["O", 0.7298, 0.5208, 0.7806], ["O", 0.351, 0.8147, 0.8376], ["O", 0.9189, 0.551, 0.3104], ["O", 0.1305, 0.0569, 0.6858], ["O", 0.1482, 0.5288, 0.7981], ["O", 0.7195, 0.9367, 0.6522], ["O", 0.1341, 0.5663, 0.9072], ["Y", 0.4529, 0.0646, 0.3254], ["O", 0.5386, 0.2577, 0.8341], ["Y", 0.9636, 0.4786, 0.3884], ["O", 0.5039, 0.9935, 0.4004], ["O", 0.6439, 0.1903, 0.2833], ["Y", 0.4694, 0.7337, 0.7875], ["Y", 0.0262, 0.8543, 0.4162], ["O", 0.3467, 0.5502, 0.239], ["O", 0.0141, 0.9612, 0.802], ["Y", 0.5913, 0.4218, 0.5546], ["Y", 0.5761, 0.164, 0.753], ["Y", 0.9604, 0.0829, 0.6445], ["O", 0.6554, 0.5726, 0.3548], ["O", 0.7604, 0.3678, 0.5351], ["Y", 0.1136, 0.7473, 0.3004], ["Y", 0.7615, 0.8213, 0.3178], ["O", 0.6783, 0.8702, 0.5472], ["Y", 0.438, 0.4832, 0.3132], ["O", 0.7457, 0.5801, 0.8824], ["Y", 0.1307, 0.8999, 0.7418], ["Y", 0.9485, 0.6039, 0.5132], ["Ga", 0.1639, 0.6744, 0.8498], ["O", 0.9305, 0.0564, 0.3084], ["Y", 0.3381, 0.2697, 0.4187], ["O", 0.5404, 0.028, 0.5134], ["O", 0.0013, 0.346, 0.2401], ["Y", 0.366, 0.7308, 0.3692], ["Y", 0.6278, 0.0277, 0.5931], ["O", 0.0584, 0.4775, 0.6843], ["Y", 0.3334, 0.9163, 0.4697], ["O", 0.1339, 0.0855, 0.3895], ["O", 0.7798, 0.6559, 0.5484], ["Y", 0.3407, 0.1243, 0.6567], ["Y", 0.8152, 0.147, 0.273], ["O", 0.4352, 0.5148, 0.7743], ["Ga", 0.9878, 0.1133, 0.7955], ["O", 0.3525, 0.978, 0.7549], ["Y", 0.1992, 0.6551, 0.6283], ["Y", 0.9521, 0.1246, 0.4052], ["O", 0.1956, 0.8113, 0.3851], ["O", 0.8557, 0.204, 0.5996], ["O", 0.4296, 0.254, 0.3396], ["O", 0.5694, 0.9491, 0.7469], ["O", 0.6893, 0.691, 0.6703], ["O", 0.4616, 0.5246, 0.5562], ["O", 0.3733, 0.473, 0.6604], ["Ga", 0.4071, 0.8935, 0.6921], ["Ga", 0.7252, 0.9374, 0.7262], ["O", 0.2328, 0.8669, 0.6607], ["O", 0.1704, 0.5709, 0.3323], ["Y", 0.5866, 0.4916, 0.709], ["Ga", 0.1145, 0.3977, 0.3028], ["O", 0.986, 0.8421, 0.3247], ["Y", 0.6601, 0.229, 0.463], ["O", 0.1644, 0.277, 0.7854], ["Y", 0.3621, 0.5483, 0.4819], ["O", 0.8978, 0.0959, 0.7309], ["O", 0.8641, 0.6343, 0.4355], ["Ga", 0.2949, 0.3889, 0.5941], ["Y", 0.1341, 0.086, 0.3034], ["Y", 0.9473, 0.5159, 0.7569], ["O", 0.2426, 0.9861, 0.2621], ["O", 0.3893, 0.7472, 0.4594], ["O", 0.4344, 0.8189, 0.6188], ["O", 0.9597, 0.9206, 0.5895], ["O", 0.6897, 0.4573, 0.6367], ["O", 0.9604, 0.2934, 0.3492], ["O", 0.8245, 0.16, 0.467], ["O", 0.2978, 0.3648, 0.8845], ["O", 0.0433, 0.7171, 0.8156], ["O", 0.117, 0.2265, 0.586], ["O", 0.2106, 0.502, 0.5662], ["Y", 0.8406, 0.3781, 0.6361], ["Y", 0.1526, 0.0832, 0.5274], ["O", 0.355, 0.4829, 0.3978], ["O", 0.1612, 0.2683, 0.4771], ["O", 0.6072, 0.5103, 0.2532], ["O", 0.1157, 0.8311, 0.4995], ["Y", 0.8793, 0.7106, 0.6346], ["O", 0.3451, 0.6978, 0.7146], ["Ga", 0.703, 0.4167, 0.8436], ["O", 0.7401, 0.3431, 0.3896], ["Y", 0.2265, 0.4566, 0.7271], ["O", 0.9457, 0.9579, 0.4786], ["O", 0.5258, 0.0872, 0.6612], ["O", 0.7634, 0.9231, 0.391], ["Y", 0.6962, 0.4123, 0.3124], ["O", 0.4448, 0.2645, 0.7271], ["O", 0.7743, 0.3279, 0.7202], ["O", 0.9881, 0.5985, 0.601], ["Y", 0.006, 0.309, 0.5256], ["O", 0.3674, 0.2478, 0.5843], ["O", 0.5176, 0.7134, 0.3174], ["O", 0.9219, 0.1791, 0.849], ["O", 0.9444, 0.7036, 0.7178], ["Ga", 0.8269, 0.8395, 0.5319], ["O", 0.6967, 0.9248, 0.2507], ["Y", 0.3695, 0.3081, 0.8087], ["O", 0.6975, 0.8056, 0.7797], ["O", 0.3657, 0.8447, 0.2914], ["O", 0.0357, 0.4864, 0.4725], ["Y", 0.1028, 0.3775, 0.8664], ["O", 0.5577, 0.3965, 0.4627], ["O", 0.328, 0.1113, 0.4745], ["O", 0.8538, 0.3838, 0.8394], ["Y", 0.6322, 0.9026, 0.4607], ["Y", 0.5511, 0.708, 0.6153], ["Y", 0.4808, 0.7826, 0.2404], ["O", 0.2171, 0.3115, 0.2985], ["H", 0.3163, 0.4816, 0.2107], ["H", 0.0494, 0.3837, 0.2065], ["H", 0.2773, 0.9958, 0.2257], ["H", 0.5944, 0.495, 0.215], ["H", 0.7539, 0.5798, 0.9212], ["H", 0.3522, 0.8849, 0.8115], ["H", 0.3398, 0.3801, 0.9198], ["H", 0.8401, 0.2876, 0.8419]]}, "structure_after_r2scan": {"lattice_angstrom": [[11.0, 0.0, 0.0], [-5.5, 9.526, 0.0], [0.0, 0.0, 24.757]], "sites_fractional": [["Mo", 0.1763, 0.6023, 0.0641], ["S", 0.8444, 0.2696, 0.0003], ["S", 0.8424, 0.2681, 0.1265], ["Mo", 0.3444, 0.9363, 0.0638], ["S", 0.0115, 0.6031, 0.0006], ["S", 0.0105, 0.6023, 0.1276], ["Mo", 0.1771, 0.1027, 0.0643], ["S", 0.8459, 0.7705, 0.0006], ["S", 0.8433, 0.769, 0.1268], ["Mo", 0.3445, 0.4358, 0.0638], ["S", 0.0112, 0.1027, 0.0007], ["S", 0.0098, 0.102, 0.1274], ["Mo", 0.5104, 0.769, 0.0629], ["S", 0.1766, 0.4357, 0.0012], ["S", 0.1768, 0.4349, 0.1268], ["Mo", 0.5107, 0.2687, 0.0641], ["S", 0.1772, 0.9359, 0.0009], ["S", 0.1775, 0.9358, 0.127], ["Mo", 0.6781, 0.6028, 0.0629], ["S", 0.344, 0.2681, 0.0013], ["S", 0.3444, 0.2698, 0.1275], ["Mo", 0.844, 0.9362, 0.0637], ["S", 0.5104, 0.6021, 0.9999], ["S", 0.5137, 0.6038, 0.1257], ["Mo", 0.6764, 0.1024, 0.0633], ["S", 0.3419, 0.7682, 0.0005], ["S", 0.3446, 0.7697, 0.127], ["Mo", 0.8452, 0.4364, 0.0638], ["S", 0.5098, 0.1025, 0.0004], ["S", 0.5108, 0.1024, 0.1272], ["Mo", 0.0107, 0.7686, 0.0643], ["S", 0.6776, 0.4342, 0.0007], ["S", 0.6783, 0.4365, 0.1265], ["Mo", 0.01, 0.2681, 0.0639], ["S", 0.6774, 0.9362, 0.0], ["S", 0.6763, 0.9359, 0.1261], ["O", 0.6855, 0.747, 0.4572], ["Y", 0.8411, 0.7552, 0.8093], ["Ga", 0.6938, 0.5966, 0.4276], ["O", 0.7224, 0.5342, 0.781], ["O", 0.3481, 0.8301, 0.8391], ["O", 0.9281, 0.5704, 0.3105], ["O", 0.1214, 0.0636, 0.6842], ["O", 0.1477, 0.5444, 0.7988], ["O", 0.7128, 0.9485, 0.6525], ["O", 0.1416, 0.5824, 0.9082], ["Y", 0.4472, 0.0835, 0.3302], ["O", 0.5352, 0.2719, 0.8348], ["Y", 0.9745, 0.5054, 0.3911], ["O", 0.513, 0.0334, 0.4057], ["O", 0.6341, 0.2031, 0.2865], ["Y", 0.4638, 0.747, 0.7879], ["Y", 0.0432, 0.8778, 0.4185], ["O", 0.3756, 0.5831, 0.2339], ["O", 0.0095, 0.9747, 0.8021], ["Y", 0.5949, 0.4417, 0.5535], ["Y", 0.5719, 0.18, 0.7536], ["Y", 0.9525, 0.0915, 0.6434], ["O", 0.6659, 0.5912, 0.3537], ["O", 0.7754, 0.3897, 0.5341], ["Y", 0.1204, 0.7694, 0.303], ["Y", 0.7744, 0.8506, 0.3239], ["O", 0.6743, 0.8846, 0.5457], ["Y", 0.4454, 0.5025, 0.3141], ["O", 0.7378, 0.5948, 0.883], ["Y", 0.1258, 0.9124, 0.7421], ["Y", 0.9594, 0.6226, 0.5153], ["Ga", 0.1611, 0.688, 0.8501], ["O", 0.9514, 0.0803, 0.3125], ["Y", 0.3491, 0.2969, 0.4246], ["O", 0.5474, 0.0516, 0.5147], ["O", 0.9722, 0.345, 0.2493], ["Y", 0.372, 0.7452, 0.3705], ["Y", 0.6252, 0.0426, 0.5949], ["O", 0.054, 0.4934, 0.6868], ["Y", 0.3433, 0.941, 0.4723], ["O", 0.1494, 0.1119, 0.393], ["O", 0.7834, 0.6657, 0.547], ["Y", 0.337, 0.1401, 0.6579], ["Y", 0.8025, 0.1525, 0.2998], ["O", 0.4306, 0.5303, 0.7734], ["Ga", 0.9854, 0.1279, 0.7952], ["O", 0.3484, 0.998, 0.7552], ["Y", 0.1975, 0.6713, 0.6317], ["Y", 0.9711, 0.1507, 0.4124], ["O", 0.2121, 0.8364, 0.3867], ["O", 0.8512, 0.2187, 0.6031], ["O", 0.4201, 0.2719, 0.3425], ["O", 0.5647, 0.9643, 0.7477], ["O", 0.6853, 0.7034, 0.664], ["O", 0.4518, 0.5366, 0.5481], ["O", 0.3733, 0.4916, 0.6587], ["Ga", 0.4043, 0.91, 0.6933], ["Ga", 0.7196, 0.9519, 0.7262], ["O", 0.229, 0.8813, 0.6622], ["O", 0.1767, 0.5911, 0.3321], ["Y", 0.5864, 0.511, 0.7073], ["Ga", 0.1104, 0.4129, 0.3046], ["O", 0.9943, 0.8623, 0.3304], ["Y", 0.6642, 0.2497, 0.4621], ["O", 0.1628, 0.2915, 0.7853], ["Y", 0.3118, 0.552, 0.4847], ["O", 0.8937, 0.1087, 0.731], ["O", 0.8875, 0.6465, 0.4334], ["Ga", 0.294, 0.4016, 0.5934], ["Y", 0.155, 0.1205, 0.3068], ["Y", 0.9441, 0.5318, 0.7581], ["O", 0.2428, 0.0027, 0.2635], ["O", 0.4052, 0.7706, 0.4593], ["O", 0.4303, 0.833, 0.6188], ["O", 0.9502, 0.9344, 0.5841], ["O", 0.6844, 0.4677, 0.6356], ["O", 0.9799, 0.3179, 0.3591], ["O", 0.8295, 0.1795, 0.4712], ["O", 0.3013, 0.3803, 0.8851], ["O", 0.0389, 0.7299, 0.8168], ["O", 0.1115, 0.2403, 0.5867], ["O", 0.2037, 0.5155, 0.5701], ["Y", 0.839, 0.3957, 0.6383], ["Y", 0.1458, 0.0956, 0.5293], ["O", 0.363, 0.5098, 0.4016], ["O", 0.1594, 0.2901, 0.479], ["O", 0.5925, 0.4944, 0.2512], ["O", 0.123, 0.8506, 0.5018], ["Y", 0.8817, 0.7336, 0.6324], ["O", 0.3388, 0.713, 0.7156], ["Ga", 0.6987, 0.432, 0.8438], ["O", 0.753, 0.3582, 0.3876], ["Y", 0.2242, 0.4707, 0.7265], ["O", 0.9501, 0.978, 0.4745], ["O", 0.521, 0.1023, 0.6618], ["O", 0.7535, 0.9893, 0.381], ["Y", 0.7065, 0.4298, 0.3112], ["O", 0.4427, 0.2832, 0.7269], ["O", 0.7707, 0.3441, 0.7221], ["O", 0.9882, 0.6161, 0.6029], ["Y", 0.9942, 0.3222, 0.5306], ["O", 0.3663, 0.2672, 0.5859], ["O", 0.5277, 0.7327, 0.3193], ["O", 0.9248, 0.1962, 0.8503], ["O", 0.9354, 0.7168, 0.7184], ["Ga", 0.8108, 0.8389, 0.5212], ["O", 0.7106, 0.9498, 0.2575], ["Y", 0.3697, 0.3239, 0.8072], ["O", 0.6906, 0.815, 0.7778], ["O", 0.3755, 0.8673, 0.2938], ["O", 0.0674, 0.5162, 0.4743], ["Y", 0.1075, 0.3932, 0.8657], ["O", 0.5779, 0.4201, 0.461], ["O", 0.3306, 0.1328, 0.4789], ["O", 0.8531, 0.4048, 0.8426], ["Y", 0.642, 0.9376, 0.4602], ["Y", 0.5462, 0.722, 0.6103], ["Y", 0.4959, 0.8107, 0.2442], ["O", 0.2246, 0.3423, 0.2923], ["H", 0.3169, 0.4987, 0.214], ["H", 0.0063, 0.3286, 0.216], ["H", 0.2951, 0.0128, 0.2311], ["H", 0.5546, 0.4623, 0.2159], ["H", 0.7663, 0.6016, 0.9202], ["H", 0.3499, 0.9023, 0.8143], ["H", 0.358, 0.417, 0.9169], ["H", 0.8372, 0.3082, 0.8444]]}, "definitions": "The barrier for holes is the channel's valence edge less the insulator's, and that for electrons is the insulator's conduction edge less the channel's. By our own rule, the glass's valence edge passes over one filled level for every 20 anions, which in oxides usually puts it 0.2 to 0.7 eV under the highest, and with nitrogen can put it further. Its conduction edge passes over up to as many empty levels that are spread over fewer than ten atoms.", "run_times": ["r²SCAN and HSE06 on the channel in our DFT code, 2 runs (3 to 12 atoms): 8 to 30 s each on 16 vCPUs (AMD EPYC, Intel Xeon).", "melt, quench and vibrations of the glass with PET-MAD, 6 runs (100 atoms): 1,269 to 1,953 s each on 4 vCPUs (AMD EPYC).", "r²SCAN relaxation of the glass in our DFT code, 6 runs (100 atoms): 99 to 642 s each on 16 vCPUs (AMD EPYC, Intel Xeon).", "levels of the glass in our DFT code, once with HSE06 and twice with dielectric-dependent PBE0, 6 runs (100 atoms): 203 to 307 s each on 16 vCPUs (AMD EPYC).", "melt and quench of the film with PET-MAD, 16 runs (127 atoms): 789 to 1,970 s each on 4 vCPUs (AMD EPYC, Intel Xeon).", "relaxation of the sheet on the film with PET-MAD and D3, 16 runs (163 atoms): 282 to 699 s each on 4 vCPUs (AMD EPYC, Intel Xeon).", "r²SCAN+rVV10 relaxation of the stack in our DFT code, 16 runs (163 atoms): 71 to 140 s each on 16 vCPUs (AMD EPYC)."]}